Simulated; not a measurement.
{"formula": "SrLaPd4In2", "space_group": "P-6m2", "property": "surface energy and work function", "of": {"face": "(1 0 -1 0)", "terminations": ["half a plane of In, with SrPd2 at 1.34 Å beneath it as cut", "half a plane of In, with LaPd2 at 1.34 Å beneath it as cut"]}, "method": {"name": "r²SCAN on a slab", "program": "dft", "known_error": "In our r²SCAN tests, work functions were 0.2 eV too low on average and up to 0.7 (37 faces of 16 crystals), and five elements' mean surface energies within 21% of measurement; compounds' are untested."}, "notes": ["The surface stress is rough: in our test on one face of a metal, it went from 0.8 to 1.9 N/m with the mesh and the thickness.", "The cut leaves half of one plane on each side, and a face that ends in a whole plane can have very different values.", "The cut breaks 13.2 Pd–In (2.73 to 2.78 Å), 6.6 La–In (3.60 Å), 6.6 Sr–In (3.65 Å), 4.4 La–Pd (3.16 Å), 4.4 Pd–Pd (2.97 Å) and 4.4 Sr–Pd (3.30 Å) bonds per nm², for the two new faces together.", "The slab's two sides differ, so its energy and stress are their means, and any pair of numbers is in the order of the terminations.", "The slab is bare and stoichiometric. A learned potential (PET-OMat) chose its cut and starting positions, from which r²SCAN relaxed it, with its middle held. A reconstruction may have been missed, and no other thickness was tried."], "values": {"mean_surface_energy_J_per_m2": 1.09, "work_function_eV": [3.5, 3.77], "mean_tensile_surface_stress_averaged_over_directions_N_per_m": 0.9, "outer_atoms_move_out_from_slab_middle_A": [{"In": -0.08}, {"In": -0.12}]}, "structure": {"cell": {"a": 4.639, "c": 9.778}, "sites": [["Sr", "1a", 0, 0, 0], ["La", "1d", "1/3", "2/3", 0.5], ["Pd", "2g", 0, 0, 0.3288], ["Pd", "2h", "1/3", "2/3", 0.1974], ["In", "2i", "2/3", "1/3", 0.2536]], "relaxed_in": "r²SCAN", "starting_structure": "a calculated one from the Open Quantum Materials Database", "slab": {"atoms": 48, "thickness_A": 12.1, "surface_cell": {"a": 9.28, "b": 9.78, "gamma": 90.0}}}, "ground_state": {"method": "r²SCAN", "program": "dft", "energy_above_hull_meV_per_atom": 14, "magnetic_order": "none"}, "notes_on_the_results": {"notes": ["Another cut of this face gives 1.08 J/m², as the mean of its two sides."]}, "run_times": {"this_property": ["The learned potential PET-OMat, first guess at the structure, which DFT may not use (8 atoms): 8 s on 4 vCPUs (Intel Xeon).", "The learned potential PET-OMat, screening and relaxations of candidate slabs, 3 runs (at most 112 atoms): from 48 s (1 face) to 2.4 min (12 faces) on 16 vCPUs, summing to 4.0 min.", "r²SCAN relaxation in a fixed cell, 6 runs (cell with vacuum): from 21 s (16 atoms, 64 k-points, 5 steps) to 3.8 min (48 atoms, 16 k-points, 5 steps) on 16 vCPUs, summing to 9.1 min.", "r²SCAN single point, 8 runs: from 15 s (16 atoms, 144 k-points, cell with vacuum) to 97 s (48 atoms, 36 k-points, cell with vacuum) on 16 vCPUs (AMD EPYC), summing to 6.7 min.", "r²SCAN single point, 3 runs (8 atoms): from 30 s (1,008 k-points) to 3.0 min (1,080 k-points) on 4 vCPUs (AMD EPYC), summing to 5.7 min.", "Together these used 5.7 vCPU-hours.", "These runs were for 6 cuts of its faces together."]}}